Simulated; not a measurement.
{"formula": "Nb5Se8", "space_group": "C2/m", "property": "relaxed structure and formation energy", "method": {"name": "r²SCAN", "program": "dft", "known_error": "On compounds other than oxides and halides in our tests, it missed measured formation enthalpies by 0.06 eV per atom and volumes by 1.6% on average. Its competing phases and elements may have used any of our builds. Put on one zero, their energies agreed within 0.13 meV per atom in nine of ten, but about one magnetic run in fifty ended in another state."}, "notes": ["A learned potential took the relaxation's first steps, and DFT finished it. No distortion of lower symmetry was looked for, except any that an order of spins or orbitals brings, so the crystal may be unstable against one.", "The hull is built from a list of measured and predicted phases of these elements, in the same method. Most of those were relaxed by a learned potential and then loosely by DFT, which in a few left the potential's cell as it was.", "In our tests the cohesive energies of 22 transition metals missed by 0.4 eV per atom on average, and a compound carries its elements' errors in proportion.", "The states at the Fermi level are averaged over about 0.1 eV.", "A label such as Nb1 counts that element's sites, in the structure's order.", "The formation energy is relative to bcc Nb and trigonal Se.", "r²SCAN can give a metal moments that are too large, or that the real one lacks, and can choose the wrong order."], "values": {"formation_energy_eV_per_atom": -0.978, "energy_above_hull_meV_per_atom": 65, "cohesive_energy_eV_per_atom": 5.01, "band_gap_eV": 0.0, "states_at_fermi_level_per_eV_per_atom": 0.37, "unenhanced_sommerfeld_coefficient_mJ_per_K2_per_mol_of_atoms": 0.87, "density_g_per_cm3": 6.48, "volume_Å3_per_atom": 21.62, "magnetic_order": "ferromagnetic", "kind_of_order_is_decided_in_this_method": true, "net_moment_μB_per_formula_unit": 1.36, "dimensions_of_bonding": 3, "is_polar": false, "nearest_neighbours_Å": {"Nb–Se": 2.54}, "neighbours": {"Nb1": "6 Se at 2.65 Å and 2 Nb at 3.23 Å [NbSe₆ octahedron, angles 85 to 95°]", "Nb2": "6 Se (2 at 2.55, 2 at 2.65 and 2 at 2.77 Å) and 3 Nb (1 at 2.87 and 2 at 3.08 Å) [NbSe₆ octahedron, angles 75 to 112°]", "Nb3": "6 Se at 2.54 to 2.74 Å and 3 Nb (2 at 3.08 and 1 at 3.23 Å) [NbSe₆ octahedron, angles 81 to 107°]", "Se1": "4 Nb (1 at 2.65, 1 at 2.73 and 2 at 2.77 Å)", "Se2": "3 Nb (1 at 2.54 and 2 at 2.55 Å)", "Se3": "4 Nb (1 at 2.58, 2 at 2.65 and 1 at 2.74 Å)"}, "lowest_mixture_of_other_formulas": [{"formula": "Nb7Se12", "space_group": "C2/m", "share_of_atoms": 0.731, "formation_energy_eV_per_atom": -1.019, "structure_is_by_analogy": true}, {"formula": "Nb3Se4", "space_group": "P6_3/m", "share_of_atoms": 0.269, "formation_energy_eV_per_atom": -1.028, "structure_is_from": "the Materials Project"}], "energy_above_that_mixture_meV_per_atom": 44}, "structure": {"cell": {"a": 12.61, "b": 7.256, "c": 8.661, "beta": 134.81}, "sites": [["Nb", "2a", 0, 0, 0], ["Nb", "4h", 0, 0.3024, 0.5], ["Nb", "4i", 0.282, 0, 0.056], ["Se", "4i", 0.0146, 0, 0.3204], ["Se", "4i", 0.4343, 0, 0.6668], ["Se", "8j", 0.208, 0.2549, 0.174]], "relaxed_in": "r²SCAN", "before_relaxation": {"source": "a guess, made by putting other elements into another crystal's structure, and relaxing or resizing it with learned potentials", "space_group": "C2/m", "cell": {"a": 12.317, "b": 7.33, "c": 8.674, "beta": 134.16}, "sites": [["Nb", "2a", 0, 0, 0], ["Nb", "4h", 0, 0.3078, 0.5], ["Nb", "4i", 0.2812, 0, 0.055], ["Se", "4i", 0.0186, 0, 0.3204], ["Se", "4i", 0.4295, 0, 0.6631], ["Se", "8j", 0.2056, 0.2557, 0.1707]]}}, "notes_on_the_results": {"notes": ["Through its 6 Se, Nb1 shares faces with 2 Nb, and corners with 12 Nb (Nb–Se–Nb 125 to 127°). Through its 6 Se, Nb2 shares edges with 6 Nb, and corners with 4 Nb (Nb–Se–Nb 125 to 127°). Through its 6 Se, Nb3 shares a face with 1 Nb, edges with 6 Nb, and corners with 2 Nb (Nb–Se–Nb 125°).", "The crystal lies 65 meV per atom above another structure of this formula, one built by analogy with a form of Nb₄VSe₈, in space group P6_3/mmc. That structure has a formation energy of −1.043 eV per atom and 21.5 Å³ per atom, and is listed with 26 atoms in its primitive cell. On its own mesh of k-points, that structure's gap is zero in r²SCAN (a full calculation may find another magnetic order, and a gap that differs by about 1 eV).", "The relaxed crystal is itself among the listed phases, one built by analogy with a form of V₅Se₈."]}, "run_times": {"relaxation_and_ground_state": ["The learned potential PET-MAD, first guess at the structure, which DFT may not use (13 atoms): 19 s on 4 vCPUs (AMD EPYC).", "r²SCAN single point, 2 runs (13 atoms): 15 s (5×5×5 k-mesh, light settings) and 41 s (32 k-points, spin-polarised) on 4 vCPUs (AMD EPYC).", "r²SCAN single point, 13 runs (spin-polarised): from 8 s (13 atoms, 120 k-points, light settings) to 2.8 min (52 atoms, 96 k-points) on 16 vCPUs (AMD EPYC), summing to 9.2 min.", "r²SCAN relaxation (13 atoms, 144 k-points, spin-polarised, 6 steps): 36 s on 16 vCPUs (AMD EPYC).", "r²SCAN single point with band energies (13 atoms, 384 k-points, bands at 239 k-points, spin-polarised): 68 s on 16 vCPUs (AMD EPYC).", "Together these used 3.0 vCPU-hours."]}}